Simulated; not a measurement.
{"formula": "CaO", "space_group": "Fm-3m", "property": "relaxed structure and ground state", "method": {"name": "B3LYP", "program": "dft", "in_general": "The crystal is relaxed with density functional theory in a plane-wave PAW code, using B3LYP, a hybrid functional that was fitted to molecules, with a fifth of exact exchange, with spin. DFT starts from a learned potential's guess (PET-MAD or PET-OMat) where that lies near the starting structure, and from the starting structure too where the guess goes far. A few collinear magnetic orders are tried wherever a moment survives, and the relaxation keeps the starting symmetry unless such an order lowers it. All this is at 0 K, for perfectly ordered crystals, without zero-point energy, spin–orbit coupling, a Hubbard U or long-range dispersion forces. Here r²SCAN relaxes each crystal first and searches its magnetic orders. B3LYP then relaxes it again on a coarser k-mesh, and its energy is corrected to the usual mesh by the change that r²SCAN shows between the two. In HSE06, where we tested it, that leaves an error of about 2 meV per atom in an insulator, and up to 20 in a metal. Where both functionals give a crystal no moments and a gap of over 0.15 eV, and r²SCAN shows that the coarser mesh displaces its structure, that is corrected in the same way."}, "values": {"volume_Å3_per_atom": 14.1, "density_g_per_cm3": 3.3, "formation_energy_eV_per_atom": -3.242, "band_gap_eV": 5.67, "least_direct_gap_eV": 6.08, "magnetic_order": "none"}, "structure": {"cell": {"a": 4.832}, "sites": [["Ca", "4a", 0, 0, 0], ["O", "4b", 0.5, 0.5, 0.5]], "relaxed_in": "B3LYP", "starting_structure": "a measured one from the Crystallography Open Database", "before_relaxation": {"space_group": "Fm-3m", "cell": {"a": 4.811}, "sites": [["Ca", "4a", 0, 0, 0], ["O", "4b", 0.5, 0.5, 0.5]]}}, "measured": ["Measured at 300 K: a = 4.811 Å (Fiquet et al., Physics and Chemistry of Minerals, 1999; COD 9006712). The relaxed volume is 1.3% larger."], "notes_on_the_results": {"notes": ["Relaxed CaO: space group Fm-3m, 2 atoms in the primitive cell, 14.10 Å³ per atom, 3.30 g/cm³", "Neighbours: Ca has 6 O at 2.42 Å [CaO₆ octahedron]. O has 6 Ca at 2.42 Å. The shortest Ca–Ca distance is 3.42 Å.", "Formation energy: −3.242 eV per atom, from fcc Ca (space group Fm-3m) and O₂ molecules.", "Magnetism: no moments.", "r²SCAN had relaxed the crystal to 13.78 Å³ per atom.", "Band gap (B3LYP): 5.67 eV, indirect, from Γ to X. The least direct gap is 6.08 eV, at X. On this structure r²SCAN's gap is 4.20 eV, and its least direct gap is 4.58 eV."]}, "run_times": {"this_calculation": ["r²SCAN single point, 4 runs (2 atoms): from 1 s (11×11×11 k-mesh) to 2 s (5×5×5 k-mesh) on 4 vCPUs (Intel Xeon), summing to 7 s.", "r²SCAN relaxation (2 atoms, 7×7×7 k-mesh, 4 steps): 6 s on 4 vCPUs (Intel Xeon).", "B3LYP relaxation (2 atoms, 5×5×5 k-mesh, 4 steps): 5 s on 16 vCPUs (Intel Xeon).", "r²SCAN single point with band energies, 2 runs (2 atoms, 7×7×7 k-mesh): 1 s (bands at 73 k-points) and 1 s (bands at 5 k-points) on 4 vCPUs.", "B3LYP single point (2 atoms, 6×6×6 k-mesh): 2 s on 16 vCPUs (Intel Xeon).", "Together these used 2.9 vCPU-minutes."]}}